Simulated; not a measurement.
{"formula": "Zr8C4N3", "space_group": "C2/m", "property": "optical response and colour of a metal", "method": {"name": "r²SCAN", "program": "dft", "known_error": "In our tests on 21 metals, its reflectance near 633 nm missed the measured one by 4 percentage points in the median, but by 19 to 28 in copper, TiN and AuAl₂, and in an earlier test by 38 in VN."}, "notes": ["The spectrum is that of independent particles, without local fields or spin–orbit coupling. The free electrons' damping isn't calculated, but taken as 0.1 eV. The transitions between bands are smeared by 0.1 eV, and their lifetimes, which would smooth peaks and dips, are left out.", "A reflectance is a flat surface's at normal incidence, and the colour is that of its mirror reflection in daylight. They and ε are means over polarisations. The film is free-standing and has that mean ε, and the sunlight is AM1.5G. The sphere is far smaller than the wavelength, and a value for a range is a mean over photon energy.", "The lowest plasmon is taken as the first energy at which ε₁ rises through zero with an ε₂ under 2, or under 5 if that zero is sharp. The strongest peak of energy loss can lie far higher. Over 8 eV ε₁ often grazes zero, so the plasmon can be many eV wide, and another zero could have counted. Its energy hasn't been tested against measurement."], "structure": {"cell": {"a": 9.308, "b": 9.318, "c": 6.583, "beta": 134.91}, "sites": [["Zr", "4g", 0, 0.2438, 0], ["Zr", "4h", 0, 0.2519, 0.5], ["Zr", "4i", 0.2431, 0, 0.486], ["Zr", "4i", 0.244, 0, 0.9989], ["C", "2a", 0, 0, 0], ["C", "2d", 0, 0.5, 0.5], ["C", "4e", 0.25, 0.25, 0], ["N", "2c", 0, 0, 0.5], ["N", "4f", 0.25, 0.25, 0.5]], "relaxed_in": "r²SCAN", "starting_structure": "a calculated one from the Alexandria database"}, "values": {"unscreened_plasma_energy_of_free_electrons_eV": 3.57, "least_unscreened_plasma_energy_over_polarisations_eV": 3.39, "polarisation_of_plasmon_and_onset": "in the direction in which the crystal conducts best", "lowest_plasmon_eV": 16.48, "interband_onset_eV": null, "reflectance_percent": {"450 nm": 34, "550 nm": 46, "633 nm": 50, "650 nm": 50}, "permittivity_at_633_nm": {"ε1": -0.19, "ε2": 16}, "interband_ε2": {"0.5 eV": 38, "0.75 eV": 33, "1 eV": 30, "1.25 eV": 22, "1.5 eV": 16, "2 eV": 15, "3 eV": 8.9, "5 eV": 8.8}, "plasmonic_quality_−ε1/ε2_at_633_nm": 0.01, "colour_CIELAB": {"L*": 73, "a*": 3, "b*": 13, "C*": 13}, "sunlight_absorbed_by_an_opaque_piece_percent": 49, "daylight_through_a_10_nm_film_percent": 38, "width_of_hyperbolic_range_eV": 0.0, "absorption_of_a_small_sphere_in_water_um2_per_um3": {"400 to 700 nm": 20, "700 to 1350 nm": 7.2}, "mean_interband_ε2_from_800_to_2500_nm": 27}, "ground_state": {"method": "r²SCAN", "program": "dft", "energy_above_hull_meV_per_atom": 21, "magnetic_order": "none"}, "notes_on_the_results": {"notes": ["The free electrons' plasma energy is 3.57 eV (3.8 at 18° from a, 3.5 along b and 3.4 at 27° from c). The plasmon is given for light polarised in the direction in which the crystal conducts best. That polarisation's ε₁ first rises through zero at 2.36 eV, but with an ε₂ of 7.8 that is too damped to count as a plasmon. The lowest zero that is sharp, or has little loss, is the plasmon at 16.48 eV.", "Up to 8 eV, the mean ε₂ of the transitions between bands has a local peak of 9.3 at 4.8 eV. For light polarised in the direction in which the crystal conducts best, the ε₂ of the transitions between bands is already over 1 at 0.3 eV, the lowest energy that is looked at, so no onset is given. A clear window, in which it stays under 1 just above the plasmon, is looked for only where the plasmon lies under 5 eV.", "At 633 nm, by axis, ε is −1.4 + 17i at 65° from c, 0.18 + 15i along b and 0.65 + 15i at 20° from a. Depending on the polarisation, the reflectance runs from 47 to 53%, a contrast of 6 points.", "The absorption of a small sphere of it in water has no strong, clear peak between 0.5 and 5 eV. The sphere's plasmon needs ε₁ near −3.5 and a small ε₂.", "From 0.78 eV to 1.30 eV, ε₁ is negative for one polarisation and positive for another, and that is the widest of several such stretches. But to count as hyperbolic it has to be larger in size than ε₂ in both, and no such range is 0.05 eV wide. Within that stretch it comes nearest at 1.12 eV, where ε is −13 + 27i at 5° from a and 2.6 + 26i nearly perpendicular to the ab plane."]}, "run_times": {"this_property": ["r²SCAN single point with independent-particle optics (15 atoms, 300 k-points, 104 empty bands): 47 min on 16 vCPUs (AMD EPYC)."]}}